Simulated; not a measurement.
{"formula": "SrZnAs2", "space_group": "I4/mmm", "property": "plasma frequency and Fermi velocity", "method": {"name": "r²SCAN", "program": "The DFT code and BoltzTraP2 26.3.1", "known_error": "In our tests on 28 metals, its plasma frequencies missed the measured ones by 13% in the median and were mostly too high, most of all in the magnets Fe and FeSn, at 1.7 and 2.6 times the measured."}, "caution": "Some of these results are doubtful; see the notes after them.", "structure": {"cell": {"a": 4.044, "c": 22.342}, "sites": [["Sr", "4e", 0, 0, 0.1104], ["Zn", "4d", 0, 0.5, 0.25], ["As", "4c", 0, 0.5, 0], ["As", "4e", 0, 0, 0.3197]], "relaxed_in": "r²SCAN", "starting_structure": "a calculated one from the Alexandria database"}, "values": {"plasma_frequency_eV": null, "rms_fermi_velocity_1e5_m_per_s": null, "resistivity_times_mean_free_path_1e-16_ohm_m2": null}, "ground_state": {"method": "r²SCAN", "program": "dft", "energy_above_hull_meV_per_atom": 54, "magnetic_order": "none"}, "notes_on_the_results": {"notes": ["The sums over the Fermi surface are at 300 K, without spin–orbit coupling. The plasma frequency is Drude's, unscreened. All electrons are taken to have one mean free path λ, which isn't calculated. Correlations that make electrons heavier are left out. The figures below failed a check, so they are only a guide, and aren't given as values.", "The plasma frequency is 4.71 eV in the ab plane and 0.66 along c, with a root mean square of 3.86. The root-mean-square velocity is 7.74 × 10⁵ m/s. On their own k-mesh, these sums have 0.22 states per eV and atom at the Fermi level.", "The resistivity times λ is 26.9 × 10⁻¹⁶ Ω m² in the ab plane and 235 along c, with a harmonic mean of 38.2.", "These figures aren't settled: between the two densest k-meshes that were used, the lowest, the middle and the highest plasma frequency differ by 0.21, 0.47 and 0.47 eV, and their root mean square by 10%.", "These figures fail our check of the slopes at some points, where the interpolated ones are about 10% too shallow.", "The remaining notes are on the crystal's structure and ground state.", "Another structure of this formula, one built by analogy in space group Pnma, lies 31 meV per atom below the crystal."]}, "run_times": {"this_property": ["r²SCAN single point with band energies, 2 runs (8 atoms, 256 k-points): 15 s (bands at 60 k-points) and 21 s (bands at 119 k-points) on 4 vCPUs (AMD EPYC).", "r²SCAN single point with band energies, 17 runs (8 atoms, 256 k-points): from 12 s (bands at 320 k-points) to 39 s (bands at 2,400 k-points) on 16 vCPUs (AMD EPYC), summing to 7.1 min.", "BoltzTraP2, band interpolation and Boltzmann transport, 5 runs (8 atoms): from 4 s (5 bands, 60 irreducible k-points) to 33 s (5 bands, 1,872 irreducible k-points) on 4 vCPUs (Intel Xeon), summing to 61 s.", "BoltzTraP2, band interpolation and Boltzmann transport, 2 runs (8 atoms, 5 bands): 2.2 min (5,152 irreducible k-points) and 18 min (14,396 irreducible k-points) on 32 vCPUs (AMD EPYC).", "Together these used 13 vCPU-hours."]}}